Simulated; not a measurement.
{"formula": "K2NaInF6", "space_group": "Fm-3m", "property": "band gap", "method": {"name": "HSE06, without phonons or spin–orbit coupling, but for the values that name the coupling", "program": "dft"}, "notes": ["The remaining notes are on the crystal's structure and ground state.", "A real form can lie above another if it is made at high pressure or temperature. DFT can also misrank two forms, as r²SCAN puts rutile above anatase, and hcp Co above bcc."], "structure": {"cell": {"a": 8.539}, "sites": [["K", "8c", 0.25, 0.25, 0.25], ["Na", "4a", 0, 0, 0], ["In", "4b", 0.5, 0.5, 0.5], ["F", "24e", 0.258, 0, 0]], "relaxed_in": "r²SCAN", "starting_structure": "a calculated one from the Materials Project"}, "values": {"band_gap_eV": 7.73, "gap_type": "indirect, but nearly direct", "valence_top_at": "L", "conduction_bottom_at": "Γ", "least_direct_gap_eV": 7.75, "least_direct_gap_at": "Γ", "band_gap_with_spin_orbit_eV": 7.72}, "ground_state": {"method": "r²SCAN", "program": "dft", "energy_above_hull_meV_per_atom": 10, "band_gap_eV": 6.41, "magnetic_order": "none"}, "notes_on_the_results": {"notes": ["The gap with spin–orbit coupling is HSE06's, less the 0.01 eV that the coupling takes from the gap in r²SCAN on this structure.", "The remaining notes are on the crystal's structure and ground state.", "The crystal lies 10 meV per atom above another structure of this formula, one from OQMD in space group P2_1/c."], "on_the_method": {"known_error": "In our tests on 19 halides to which it gave over 6 eV, HSE06 was 2 eV narrower than the measured gap on average."}}, "run_times": {"this_property": ["HSE06 single point with band energies (10 atoms, 3×3×3 k-mesh, bands at 3 k-points): 10 s on 16 vCPUs (AMD EPYC).", "r²SCAN+SOC single point with band energies (10 atoms, 4×4×4 k-mesh, with a search for the band edges over many further k-points): 6 s on 16 vCPUs (AMD EPYC).", "Together these used 4.3 vCPU-minutes.", "Of these, the runs added for a study of the band edges with spin–orbit coupling (methods run: r²SCAN+SOC) used 96 vCPU-seconds.", "A calculation may also rest on runs that weren't added for it."]}}